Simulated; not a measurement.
{"formula": "GdAuSnTe3", "space_group": "Cmcm", "property": "Mössbauer parameters", "of": {"nucleus": "155Gd"}, "method": {"name": "r²SCAN+rVV10", "program": "dft", "known_error": "In our tests its isomer shifts missed 17 measured ones by 0.02 mm/s on average, of a range of 0.7."}, "notes": ["The parameters are for atoms at rest. Velocities are for the γ ray of 86.5 keV. The coupling is eQVzz, for the ground level's tabulated quadrupole moment Q of +1270 mb (Stone, IAEA, INDC(NDS)-0833, 2021).", "The isomer shift is against a source in SmPd₃, from the density at the nucleus by a straight line that is fitted to the measured shifts of 17 sites. Thirteen of those sites are in closely related silicides, and none is in an oxide. In our tests on three metals, Vzz was 0.4 to 1.6 times the measured one.", "Spin–orbit coupling is left out, which can move the gradients at and beside Gd, Au, Sn and Te. In our tests it moved some heavy elements' by next to nothing, and Bi's in Bi₂Se₃ by over half.", "The gradients are those of the magnetic state, whose order, uneven filling of the orbitals or slight distortion can give a site a gradient or an asymmetry that the structure's symmetry forbids.", "The remaining notes are on the crystal's structure and ground state.", "Without spin–orbit coupling, a narrow gap in r²SCAN+rVV10 of a compound of Sb, Te, Hg or Tl can be too wide as well as too narrow.", "r²SCAN+rVV10 can choose the wrong magnetic order, or give one to a crystal that really has none."], "caution": "The crystal's structure or ground state is in some doubt; see the notes after the results.", "values": {"sites": {"Gd": {"isomer_shift_mm_per_s": 0.61, "quadrupole_coupling_mm_per_s": -3.07, "Vzz_1e21_V_per_m2": -6.98, "asymmetry": 0.44, "Vzz_axis": "at 26° to its shortest bond (to Te)"}}}, "structure": {"cell": {"a": 4.265, "b": 14.682, "c": 11.112}, "sites": [["Gd", "4a", 0, 0, 0], ["Au", "4c", 0, 0.4728, 0.25], ["Sn", "4c", 0, 0.7762, 0.25], ["Te", "4c", 0, 0.0963, 0.25], ["Te", "8f", 0, 0.3512, 0.0592]], "relaxed_in": "r²SCAN+rVV10", "starting_structure": "a calculated one from the Open Quantum Materials Database"}, "ground_state": {"method": "r²SCAN+rVV10", "program": "dft", "energy_above_hull_meV_per_atom": 60, "magnetic_order": "antiferromagnetic", "kind_of_order_is_decided_in_this_method": false}, "notes_on_the_results": {"notes": ["No hyperfine field is given, since in our tests at Eu and Gd its contact part was 3 to 8 times the whole measured field.", "The remaining notes are on the crystal's structure and ground state.", "The magnetic order is undecided, since the lowest states are too close to rank with confidence."]}, "run_times": {"this_property": ["r²SCAN+rVV10 single point with electric field gradients, 2 runs (24 atoms, spin-polarised): 87 s (264 k-points) and 3.1 min (144 k-points) on 16 vCPUs."]}}